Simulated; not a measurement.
{"case": "Sb in place of Si at the interface of NiSi₂(111) on Si(111), type B", "method": "The results below are calculated by density functional theory, and not measured. Each follows the name of its functional. The learned potential PET-MAD relaxed 152 starting structures. From its lowest and displacements of the best, r²SCAN in our DFT code (PAW, 500 eV, Gaussian smearing of 0.1 eV) relaxed 16 to 0.02 eV/Å on a shifted 3×3 k-mesh, and gave the listed sites' values on 6×6. The slab has a dipole correction. Its two ends are held, at the distance that PET-MAD's relaxation or else the clean cell gave, unless r²SCAN's stress across it was over 0.3 GPa and so reset that. HSE06, also in our DFT code, ran on the whole cell at r²SCAN's structures. Its value is its difference from r²SCAN on 4×4, added to r²SCAN's. Taking that on 3×3 instead moves the energies and shifts that are given by up to 0.03 eV. For 2 of HSE06's sites our DFT code warned that a state with a gap or unpaired electrons might lie lower, which wasn't pursued. Band edges are the bulk crystal's in the same functional, placed in the cell by the potential at its atoms. For the lower density, only each region's lowest site, and any undistorted rival of a distorted one, were relaxed again by r²SCAN in a wider cell, with spin where they had it and values on 3×3. The meshes leave a change of under about 0.03 eV between the densities unresolved. A site has spin only where a moment is given. Nothing has spin–orbit coupling.", "check_against_measurements": "This method failed its check against measurements: r²SCAN missed 14 segregation and partition energies at silicides and germanides by 0.46 eV (root mean square), against 0.28 eV for guessing zero, though nearly all of those rest on one study each and about half weren't at equilibrium. Its shifts at the lowest site missed 22 measured changes in the effective barrier, mostly at unknown densities of dopant, by 0.26 eV, against 0.29 eV for guessing no change, and had the right sign for only 11 of the 15 that were 0.1 eV or more. No measurement tested the segregation energy from the semiconductor's interior, which site is lowest, the barriers themselves, or any value in HSE06 or at the lower density.", "numerical_checks": "In 24 cases at contacts, r²SCAN single points in VASP came within 0.08 eV of our DFT code's for one segregation energy each and any shift, and a finer k-mesh moved those by up to 0.04 eV. A longer search found no lower site for that energy but for a form of Se in Si that only a dense sheet can take. A slab thinner by a fifth moved four dopants' energies at one contact by up to 0.07 eV from the semiconductor's interior and 0.13 eV from the metal's.", "limits": "This is one ordered interface at 0 K, with one dopant atom in each cell. It has no steps, dislocations, vacancies, clusters or second phases, which can dominate a real sample, and nothing tests whether so much of the dopant would dissolve.", "interface": "Calculated figures here are r²SCAN's, unless another method is named. NiSi₂ (fluorite type, space group Fm-3m, with a = 5.39 Å before straining) is laid with its (111) face on Si(111), and its [−1 0 1] direction along the semiconductor's [1 0 −1]. The semiconductor has r²SCAN's own lattice, and the contact is strained to fit it, by +1.1% both along that direction and across it. That leaves it under a mean tension of 2.2 GPa, which a relaxed film lacks. That stress lowers a dopant's energy inside the contact by about 0.07 eV for each 5 Å³ that it adds, and does the opposite for one that shrinks the crystal. The Si ends in a plane of 4 Si. The next plane has 4 Si, and the one over it 4 Ni. The bonds from the semiconductor to the contact, up to 1.2 times the sum of the covalent radii, are 4 Si–Si of 2.36 Å. In type B the silicide is turned by 180° about the normal. Each Ni atom at the interface has seven Si neighbours. The slab has 29 Å of the semiconductor under 14 Å of the contact. The contact's far face is held on the strained crystal's sites, and is bare. Hydrogen closes every bond of the semiconductor's far face. The learned potential PET-MAD searched over where each crystal ends and how the two lie, with single atoms of Ni and Si added or removed, and r²SCAN relaxed 3 of its lowest structures. The lowest with no twin inside the Si was taken. Short anneals with that potential then found no lower arrangement of the same atoms. The search may have missed a lower structure, and kept only abrupt ones, so any mixing or further reaction of the two crystals is left out. The structure wasn't compared with a measured one.", "definitions": "The segregation energy is that of the cell with Sb on the lowest site found at the interface, less that with it on the lowest found in one side's interior, both in place of Si. It is negative where the dopant prefers the interface, which reaches from about 4.5 Å under the boundary to 3.4 Å over it. The boundary is the height at which Si, below, meets NiSi₂. The energies in sites count from that lowest site at the interface. Every cell is neutral and has one dopant, so in an interior too the dopants form a sheet. Its carriers can pass to the other side, 1 to 2 nm away, so that reference isn't a bulk crystal's at a set Fermi level. The shift is the doped cell's barrier for electrons less the clean cell's, from the electrostatic potential at the deep atoms of each side, so that it includes any band bending in the first 1 to 2 nm. The barrier for holes changes by as much the other way. A barrier lies between the Fermi level and a band edge of bulk Si, and is negative where the Fermi level is in that band. Sb was also tried in place of Ni or as an interstitial, with DFT only where the potential put that near the lowest. Sites that replace different atoms are compared at the chemical potentials that the crystals Si and NiSi₂ set.", "warnings": ["Some of these results are doubtful; see the notes after them."], "dopant_density_in_1e14_per_cm2": 1.95, "segregation_energy_eV": {"from the interior of Si": {"r2SCAN": -0.64, "HSE06": -0.77}, "from the interior of NiSi₂": {"r2SCAN": -1.46, "HSE06": -1.42}}, "electron_barrier_shift_eV": {"r2SCAN": -0.3, "HSE06": -0.36}, "lowest_site_at_the_interface": {"relaxed_in": "r2SCAN", "place": "the first atomic layer of NiSi₂", "sort": "in place of Si", "height_over_the_boundary_A": 0.9, "neighbours": "3 Ni at 2.52 to 2.53 Å and 3 Si at 2.54 to 2.87 Å", "replaces_atom": 79}, "partition_energy_eV": {"inside NiSi₂ less inside Si": {"r2SCAN": 0.82, "HSE06": 0.65}}, "barriers_eV": {"r2SCAN": {"clean": {"for electrons": 0.69, "for holes": 0.09}, "doped": {"for electrons": 0.39, "for holes": 0.39}}, "HSE06": {"clean": {"for electrons": 0.87, "for holes": 0.28}, "doped": {"for electrons": 0.51, "for holes": 0.64}}}, "at_a_lower_density_in_r2SCAN": {"dopant_density_in_1e14_per_cm2": 0.49, "segregation_energy_eV": {"from the interior of Si": -0.36, "from the interior of NiSi₂": -1.44}, "electron_barrier_shift_eV": -0.06, "neighbours_at_the_interface": "3 Ni at 2.52 to 2.53 Å and 4 Si at 2.53 to 2.86 Å"}, "sites": [{"relaxed_in": "r2SCAN", "place": "the interior of Si", "sort": "in place of Si", "height_over_the_boundary_A": -14.5, "neighbours": "4 Si at 2.55 to 2.58 Å", "replaces_atom": 36, "counts_as_the_interface": false, "energy_eV": {"r2SCAN": 0.64, "HSE06": 0.77}, "raises_the_upper_ends_levels_against_the_lowers_by_eV": {"r2SCAN": 0.75}}, {"relaxed_in": "r2SCAN", "place": "the sixth atomic layer of Si", "sort": "in place of Si", "height_over_the_boundary_A": -8.2, "neighbours": "4 Si at 2.55 to 2.57 Å", "replaces_atom": 40, "counts_as_the_interface": false, "energy_eV": {"r2SCAN": 0.53}, "raises_the_upper_ends_levels_against_the_lowers_by_eV": {"r2SCAN": 0.7}}, {"relaxed_in": "r2SCAN", "place": "the third atomic layer of Si", "sort": "in place of Si", "height_over_the_boundary_A": -4.3, "neighbours": "4 Si at 2.55 to 2.58 Å", "replaces_atom": 43, "counts_as_the_interface": true, "energy_eV": {"r2SCAN": 0.31, "HSE06": 0.38}, "electron_barrier_shift_eV": {"r2SCAN": -0.71, "HSE06": -0.87}}, {"relaxed_in": "r2SCAN", "place": "the second atomic layer of Si", "sort": "in place of Si", "height_over_the_boundary_A": -2.0, "neighbours": "4 Si at 2.54 to 2.56 Å", "replaces_atom": 77, "counts_as_the_interface": true, "energy_eV": {"r2SCAN": 0.14}, "electron_barrier_shift_eV": {"r2SCAN": -0.68}}, {"relaxed_in": "r2SCAN", "place": "the first atomic layer of Si", "sort": "in place of Si", "height_over_the_boundary_A": -1.2, "neighbours": "4 Si at 2.54 to 2.56 Å", "replaces_atom": 78, "counts_as_the_interface": true, "energy_eV": {"r2SCAN": 0.07, "HSE06": 0.13}, "electron_barrier_shift_eV": {"r2SCAN": -0.59, "HSE06": -0.71}}, {"relaxed_in": "r2SCAN", "place": "the first atomic layer of NiSi₂", "sort": "in place of Si", "height_over_the_boundary_A": 0.9, "neighbours": "3 Ni at 2.52 to 2.53 Å and 3 Si at 2.54 to 2.87 Å", "replaces_atom": 79, "counts_as_the_interface": true, "energy_eV": {"r2SCAN": 0.0, "HSE06": 0.0}, "electron_barrier_shift_eV": {"r2SCAN": -0.3, "HSE06": -0.36}}, {"relaxed_in": "r2SCAN", "place": "the interior of NiSi₂", "sort": "in place of Si", "height_over_the_boundary_A": 7.3, "neighbours": "4 Ni at 2.46 to 2.47 Å and 6 Si at 2.80 to 2.83 Å", "replaces_atom": 105, "counts_as_the_interface": false, "energy_eV": {"r2SCAN": 1.46, "HSE06": 1.42}}, {"relaxed_in": "r2SCAN", "place": "the interior of NiSi₂", "sort": "in place of Si", "height_over_the_boundary_A": 8.8, "neighbours": "4 Ni at 2.45 to 2.46 Å and 6 Si at 2.80 to 2.83 Å", "replaces_atom": 109, "counts_as_the_interface": false, "energy_eV": {"r2SCAN": 1.49}}], "change_in_an_electrons_potential_energy": {"about": "In r²SCAN, with the dopant on that lowest site: the median over the other atoms in slices of 4 Å, against the deep atoms of Si.", "height_over_the_boundary_A": [-30, -27, -22, -17, -14, -10, -6, -2, 2, 6, 10, 14], "eV": [0.0, 0.0, 0.0, 0.0, 0.0, 0.0, -0.02, -0.03, 0.19, 0.26, 0.3, 0.3]}, "structures": {"about": "Cartesian positions in Å, both relaxed in r²SCAN. The doped one has the lowest site at the interface, and began from PET-MAD's relaxed structure. Atoms count from 1.", "cell": [[7.6993, 0.0, 0.0], [-3.8496, 6.6678, 0.0], [0.0, 0.0, 59.7085]], "boundary_z": 38.21, "held_atoms": [1, 2, 8, 9, 15, 16, 22, 23, 29, 30, 31, 32, 111, 113, 114, 121, 123, 124, 131, 133, 134, 141, 143, 144], "clean": ["Si 3.845 2.228 7.995", "Si 5.770 3.340 8.754", "Si -1.931 3.341 11.108", "Si -0.007 4.453 11.895", "Si -0.009 4.453 14.251", "Si 1.916 5.565 15.037", "Si 1.914 5.565 17.394", "Si 1.922 5.563 7.995", "Si -0.003 0.006 8.755", "Si 7.693 0.007 11.109", "Si 1.918 1.119 11.895", "Si 1.916 1.119 14.252", "Si 3.841 2.231 15.037", "Si 3.839 2.231 17.394", "Si -0.003 2.229 7.996", "Si 1.921 3.341 8.756", "Si 1.919 3.341 11.110", "Si 3.843 4.453 11.896", "Si 3.841 4.453 14.252", "Si -1.934 5.565 15.037", "Si -1.935 5.565 17.394", "Si -1.929 5.562 7.995", "Si 3.846 0.006 8.754", "Si 3.843 0.007 11.109", "Si 5.767 1.119 11.895", "Si 5.766 1.119 14.251", "Si -0.009 2.231 15.037", "Si -0.011 2.231 17.394", "H 3.842 2.230 6.500", "H 1.920 5.561 6.500", "H 0.000 2.229 6.501", "H -1.929 5.562 6.500", "Si 7.688 0.009 18.180", "Si 7.686 0.010 20.537", "Si 1.911 1.121 21.322", "Si 1.910 1.122 23.679", "Si 3.834 2.234 24.465", "Si 3.832 2.234 26.822", "Si 5.756 3.346 27.607", "Si 5.755 3.346 29.964", "Si -0.020 4.458 30.750", "Si -0.023 4.459 33.107", "Si 1.902 5.571 33.892", "Si 5.763 3.343 18.180", "Si -1.938 3.343 20.537", "Si -0.013 4.455 21.322", "Si -0.015 4.456 23.679", "Si 1.909 5.567 24.465", "Si 1.907 5.568 26.822", "Si 7.681 0.012 27.607", "Si 7.680 0.012 29.964", "Si 1.905 1.124 30.750", "Si 1.902 1.125 33.107", "Si 3.826 2.237 33.892", "Si 3.839 0.009 18.180", "Si 3.837 0.010 20.537", "Si 5.761 1.121 21.322", "Si 5.759 1.122 23.679", "Si -0.016 2.233 24.465", "Si -0.018 2.234 26.822", "Si 1.907 3.346 27.607", "Si 1.905 3.346 29.964", "Si 3.829 4.458 30.750", "Si 3.827 4.459 33.107", "Si -1.948 5.571 33.892", "Si 1.914 3.343 18.180", "Si 1.912 3.344 20.536", "Si 3.836 4.455 21.322", "Si 3.834 4.456 23.679", "Si -1.941 5.567 24.465", "Si -1.943 5.568 26.822", "Si 3.831 0.012 27.607", "Si 3.830 0.012 29.964", "Si 5.754 1.124 30.750", "Si 5.752 1.125 33.107", "Si -0.023 2.237 33.892", "Si 1.907 5.567 36.251", "Si 7.682 0.010 37.032", "Si 7.652 0.027 39.392", "Ni 1.877 5.584 40.234", "Si 1.863 5.592 42.462", "Si 1.875 1.140 40.777", "Ni -0.063 4.481 43.215", "Si 3.831 2.233 36.251", "Si 5.757 3.344 37.032", "Si 5.728 3.361 39.393", "Ni 3.802 2.250 40.234", "Si 3.788 2.258 42.462", "Si -0.050 4.474 40.777", "Ni 1.862 1.147 43.215", "Si -1.943 5.567 36.251", "Si 3.832 0.010 37.032", "Si 3.803 0.027 39.393", "Ni -1.973 5.584 40.235", "Si -1.987 5.591 42.462", "Si 5.725 1.140 40.777", "Ni 3.787 4.481 43.215", "Si -0.018 2.233 36.251", "Si 1.907 3.344 37.032", "Si 1.878 3.361 39.392", "Ni -0.048 2.250 40.234", "Si -0.062 2.258 42.462", "Si 3.800 4.474 40.777", "Ni 5.712 1.147 43.215", "Si 5.732 1.135 45.525", "Si 1.866 3.367 43.935", "Ni 3.811 0.021 46.274", "Si 3.834 0.008 48.603", "Si -0.035 2.242 47.041", "Ni -1.935 5.562 49.360", "Si -1.929 5.558 51.691", "Si 5.766 1.115 50.157", "Ni 3.845 4.446 52.450", "Si 3.846 0.001 53.209", "Si 3.808 4.469 45.525", "Si 3.790 0.034 43.935", "Ni 1.886 3.355 46.274", "Si 1.909 3.342 48.603", "Si -1.960 5.576 47.041", "Ni -0.011 2.228 49.360", "Si -0.004 2.224 51.691", "Si 3.842 4.449 50.157", "Ni 5.770 1.112 52.450", "Si 1.921 3.335 53.209", "Si 1.883 1.135 45.525", "Si 5.715 3.368 43.935", "Ni 7.661 0.022 46.274", "Si 7.684 0.008 48.603", "Si 3.814 2.242 47.041", "Ni 1.914 5.561 49.360", "Si 1.920 5.558 51.691", "Si 1.917 1.115 50.157", "Ni -0.004 4.446 52.450", "Si 7.695 0.001 53.209", "Si -0.042 4.468 45.525", "Si 7.640 0.033 43.935", "Ni 5.736 3.355 46.274", "Si 5.759 3.342 48.603", "Si 1.890 5.576 47.041", "Ni 3.839 2.228 49.360", "Si 3.845 2.224 51.691", "Si -0.008 4.449 50.157", "Ni 1.921 1.112 52.450", "Si 5.771 3.335 53.209"], "doped": ["Si 3.845 2.228 7.777", "Si 5.770 3.340 8.536", "Si -1.936 3.344 10.893", "Si -0.013 4.456 11.682", "Si -0.020 4.459 14.040", "Si 1.904 5.571 14.828", "Si 1.897 5.574 17.187", "Si 1.922 5.563 7.777", "Si -0.003 0.006 8.537", "Si 7.688 0.010 10.894", "Si 1.912 1.122 11.682", "Si 1.906 1.125 14.041", "Si 3.829 2.237 14.829", "Si 3.822 2.241 17.189", "Si -0.003 2.229 7.778", "Si 1.921 3.341 8.538", "Si 1.913 3.344 10.894", "Si 3.837 4.456 11.683", "Si 3.830 4.459 14.041", "Si -1.945 5.571 14.829", "Si -1.952 5.574 17.188", "Si -1.929 5.562 7.777", "Si 3.846 0.006 8.536", "Si 3.838 0.010 10.893", "Si 5.762 1.122 11.682", "Si 5.755 1.125 14.041", "Si -0.021 2.238 14.828", "Si -0.027 2.241 17.187", "H 3.842 2.230 6.282", "H 1.920 5.561 6.282", "H 0.000 2.229 6.283", "H -1.929 5.562 6.282", "Si 7.671 0.019 17.974", "Si 7.664 0.022 20.333", "Si 1.887 1.134 21.122", "Si 1.880 1.137 23.481", "Si 3.805 2.250 24.262", "Si 3.798 2.253 26.617", "Si 5.717 3.363 27.413", "Si 5.708 3.365 29.771", "Si -0.061 4.481 30.521", "Si -0.068 4.484 32.862", "Si 1.832 5.583 33.695", "Si 5.746 3.353 17.976", "Si -1.960 3.356 20.336", "Si -0.037 4.468 21.126", "Si -0.043 4.472 23.487", "Si 1.881 5.584 24.273", "Si 1.875 5.588 26.634", "Si 7.646 0.032 27.429", "Si 7.640 0.035 29.793", "Si 1.867 1.149 30.578", "Si 1.862 1.154 32.943", "Si 3.780 2.263 33.756", "Si 3.821 0.019 17.976", "Si 3.814 0.022 20.336", "Si 5.739 1.134 21.122", "Si 5.732 1.137 23.481", "Si -0.045 2.249 24.273", "Si -0.052 2.252 26.634", "Si 1.876 3.363 27.413", "Si 1.873 3.365 29.771", "Si 3.789 4.478 30.578", "Si 3.782 4.479 32.944", "Si -1.970 5.583 33.695", "Si 1.896 3.353 17.976", "Si 1.889 3.356 20.336", "Si 3.813 4.469 21.122", "Si 3.806 4.473 23.481", "Si -1.971 5.584 24.273", "Si -1.978 5.588 26.634", "Si 3.796 0.037 27.413", "Si 3.790 0.043 29.771", "Si 5.711 1.148 30.578", "Si 5.701 1.154 32.943", "Si -0.069 2.289 33.695", "Si 1.787 5.566 36.053", "Si 7.620 0.044 36.518", "Sb 7.612 0.052 39.057", "Ni 1.816 5.598 40.211", "Si 1.858 5.607 42.444", "Si 1.865 1.185 40.832", "Ni -0.077 4.492 43.186", "Si 3.772 2.269 36.128", "Si 5.687 3.376 36.947", "Si 5.693 3.389 39.343", "Ni 3.759 2.277 40.197", "Si 3.773 2.268 42.450", "Si -0.093 4.499 40.759", "Ni 1.854 1.160 43.226", "Si -1.941 5.568 36.054", "Si 3.772 0.057 36.947", "Si 3.763 0.045 39.343", "Ni -1.996 5.599 40.210", "Si -2.009 5.606 42.442", "Si 5.650 1.184 40.829", "Ni 3.773 4.483 43.226", "Si -0.079 2.335 36.054", "Si 1.854 3.374 36.947", "Si 1.832 3.388 39.343", "Ni -0.090 2.298 40.211", "Si -0.076 2.258 42.444", "Si 3.758 4.463 40.832", "Ni 5.690 1.162 43.226", "Si 5.732 1.136 45.530", "Si 1.846 3.380 43.937", "Ni 3.813 0.017 46.274", "Si 3.842 0.003 48.604", "Si -0.035 2.243 47.040", "Ni -1.928 5.558 49.360", "Si -1.929 5.558 51.691", "Si 5.772 1.113 50.157", "Ni 3.845 4.446 52.450", "Si 3.846 0.001 53.209", "Si 3.809 4.467 45.531", "Si 3.775 0.040 43.936", "Ni 1.882 3.359 46.275", "Si 1.915 3.339 48.604", "Si -1.960 5.577 47.039", "Ni -0.003 2.223 49.360", "Si -0.004 2.224 51.691", "Si 3.847 4.446 50.157", "Ni 5.770 1.112 52.450", "Si 1.921 3.335 53.209", "Si 1.886 1.137 45.531", "Si 5.704 3.381 43.937", "Ni 7.662 0.022 46.273", "Si 7.692 0.004 48.605", "Si 3.814 2.244 47.035", "Ni 1.922 5.558 49.360", "Si 1.920 5.558 51.691", "Si 1.923 1.113 50.156", "Ni -0.004 4.446 52.450", "Si 7.695 0.001 53.209", "Si -0.042 4.470 45.511", "Si 7.624 0.044 43.936", "Ni 5.742 3.358 46.274", "Si 5.768 3.339 48.605", "Si 1.890 5.578 47.039", "Ni 3.847 2.224 49.356", "Si 3.845 2.224 51.691", "Si -0.003 4.447 50.157", "Ni 1.921 1.112 52.450", "Si 5.771 3.335 53.209"]}, "notes_on_the_results": {"warnings": ["In r²SCAN a site in the first atomic layer of Si is only 0.07 eV over the interface's lowest and gives a shift of −0.59 eV, so the shift hangs on which is taken.", "On some of the other sites r²SCAN's Fermi level reaches a band edge, which limits their shifts.", "In r²SCAN a site about halfway to the interior of Si differs from the like site there by −0.12 eV, so that reference depends on its depth or its neighbours.", "In r²SCAN the segregation energy from Si changes by +0.28 eV at the lower density, so the main value isn't a lone dopant's."]}, "run_times": ["r²SCAN relaxation in our DFT code, 17 runs (144 atoms): 117 to 306 s each on 16 vCPUs (AMD EPYC).", "search of the dopant's sites with the learned potential PET-MAD (144 atoms): 389 s on 16 vCPUs (Intel Xeon).", "r²SCAN single point in our DFT code, 24 runs (144 atoms): 93 to 374 s each on 16 vCPUs (AMD EPYC).", "HSE06 single point in our DFT code, 12 runs (144 atoms): 219 to 500 s each on 32 vCPUs (AMD EPYC).", "r²SCAN relaxation in our DFT code, 4 runs (576 atoms): 574 to 704 s each on 60 vCPUs (AMD EPYC, Intel Xeon).", "r²SCAN single point in our DFT code, 4 runs (576 atoms): 668 to 1,949 s each on 60 vCPUs (AMD EPYC, Intel Xeon).", "r²SCAN band edges of a bulk crystal in our DFT code, 2 runs (2 atoms): 5 s each on 16 vCPUs (AMD EPYC).", "HSE06 band edges of a bulk crystal in our DFT code (2 atoms): 7 s on 16 vCPUs (AMD EPYC)."]}